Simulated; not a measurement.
{"formula": "BaZnSnF6", "space_group": "P3", "property": "band gap", "method": {"name": "HSE06, without phonons or spin–orbit coupling, but for the values that name the coupling", "program": "dft", "known_error": "In our tests on ten ionic halides to which it gave 4 to 6 eV, HSE06 was 1.1 to 2.6 eV narrower than the measured band gap."}, "notes": ["HSE06's band edges were sought on its k-mesh, at points where the ground state's bands lie at or near their edges, and where its own levels pointed to a narrower gap. So a place that symmetry doesn't fix is usually taken from those bands, and is only rough.", "The change that spin–orbit coupling makes to the gap is from HSE06 made self-consistent with it.", "Coordinates of k are in the reciprocal axes of the conventional cell."], "structure": {"cell": {"a": 5.852, "c": 4.541}, "sites": [["Ba", "1a", 0, 0, 0], ["Zn", "1b", "1/3", "2/3", 0.3567], ["Sn", "1c", "2/3", "1/3", 0.4383], ["F", "3d", 0.1032, 0.7852, 0.5371], ["F", "3d", 0.4678, 0.0173, 0.1078]], "relaxed_in": "r²SCAN", "starting_structure": "a calculated one from the Alexandria database"}, "values": {"band_gap_eV": 5.44, "gap_type": "indirect", "valence_top_at": "near k = (0.33, 0.33, 0.48)", "conduction_bottom_at": "M", "least_direct_gap_eV": 5.76, "least_direct_gap_at": "M", "band_gap_with_spin_orbit_eV": 5.41, "least_direct_gap_with_spin_orbit_eV": 5.73}, "ground_state": {"method": "r²SCAN", "program": "dft", "energy_above_hull_meV_per_atom": 48, "band_gap_eV": 4.65, "band_gap_with_spin_orbit_eV": 4.61, "magnetic_order": "none"}, "run_times": {"this_property": ["HSE06 single point with band energies, 2 runs (9 atoms): 13 s (36 k-points, bands at 2 k-points) and 22 s (4×4×4 k-mesh, bands at 1 k-point) on 16 vCPUs (AMD EPYC).", "HSE06+SOC single point with band energies (9 atoms, 36 k-points, bands at 2 k-points): 86 s on 16 vCPUs (AMD EPYC).", "Together these used 32 vCPU-minutes."]}}